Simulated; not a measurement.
{"series": "A vacancy of N, in a stack of amorphous ZrO₂ between TiN(001) electrodes with 5.2 more O per nm², by its depth", "what_changes": "its depth", "about": "These values are gathered from the members' own records, and the series may have further members that aren't given here. A pair of members is compared in the methods that have both. The methods disagree on it if two put it in opposite orders, each by more than any stated margin, and it's otherwise too close to tell if one is within that margin. Signs are counted likewise. A percentage is null where the mean size is within the margin. Agreement between methods doesn't show that they're right.", "quantities": [{"quantity": "the formation energy at the electrode's Fermi level, with atoms from their elements, in eV", "methods_and_checks": ["Plane-wave PAW DFT, with waves that fade out about a cutoff of 510 eV and end at 561, a shifted 2×2×1 k-mesh and 0.2 eV of Gaussian smearing, extrapolated to none. The meta-GGA r²SCAN relaxed all the atoms, and so did the screened hybrid HSE06 for a defect that was put over 3.5 Å into the oxide. The other values, with the meta-GGA LAK's and the GGA PBEsol's, are single points on r²SCAN's structures. Each functional's last run had a search for lower electronic states, and a free spin unless a note says otherwise. A hybrid gives the oxide the widest gap of these, and is the least suited to the metal. Against 10 measured barriers for electrons, in stacks with stoichiometric interfaces, HSE06 was 1.34 eV off on average (42% of their size), mostly too low. That failed our check, as it did no better between like cases than predicting no change. Against 8 measured barriers for electrons, in stacks with oxidised interfaces, HSE06 was 0.80 eV off on average (25% of their size), mostly too low. That failed our check, as it did no better between like cases than predicting no change. A defect's shift of the barrier had the measured sign in 9 of 9 cases in HSE06, as a median over sites, though 7 of those medians were under 0.1 eV. No formation energy or size of a shift was checked. The members also differ in their sites' own bonding. The cell is neutral, so any charge on the defect comes from the electrodes, whose Fermi level sets it. Every value is for this cell's 8.6 × 10¹³ defects per cm², with no correction to a lone defect. Inside the oxide that density favours smaller charges, lowers a positive defect's levels and raises a negative one's. No value has vibrations or temperature."], "members": [{"member": "4.3 Å inside the electrode from interface 1, where N75 had six Ti", "HSE06": 2.9, "LAK": 3.05, "r²SCAN": 3.19, "PBEsol": 2.95}, {"member": "in the electrode's outer plane at interface 1, where N108 had five Ti", "note": "In r²SCAN O167 has left its own site and taken the N's, so the values include that move, and the vacancy is no longer at the place given. In r²SCAN O209 and O167 have moved in a chain, so in effect one O has left its site, 1.8 Å from the electrode's outer plane at interface 1, for a place 3.8 Å away and in the electrode's outer plane at interface 1. So the values are of the defect together with that rearrangement. In r²SCAN the bonding also changed over 5 Å from the defect (Zr133–O161 and O163–Zr170), which is particular to this model, and the bands' shifts include that dipole.", "HSE06": -1.32, "LAK": -1.08, "r²SCAN": -1.03, "PBEsol": -1.1}], "agreement": {"margin": 0.05, "all methods": {"on_each_member's_sign": {"agree": 2, "disagree": 0}, "on_each_pair's_order": {"agree": 1, "disagree": 0}}, "LAK against HSE06": {"on_each_member's_sign": {"agree": 2, "disagree": 0}, "on_each_pair's_order": {"agree": 1, "disagree": 0}, "mean_difference": 0.195, "mean_absolute_difference_as_percent_of_the_mean_size": 9.2, "mean_absolute_difference_in_changes_between_members_as_percent_of_their_mean_size": 2.1}, "r²SCAN against HSE06": {"on_each_member's_sign": {"agree": 2, "disagree": 0}, "on_each_pair's_order": {"agree": 1, "disagree": 0}, "mean_difference": 0.29, "mean_absolute_difference_as_percent_of_the_mean_size": 13.7, "mean_absolute_difference_in_changes_between_members_as_percent_of_their_mean_size": 0.0}, "PBEsol against HSE06": {"on_each_member's_sign": {"agree": 2, "disagree": 0}, "on_each_pair's_order": {"agree": 1, "disagree": 0}, "mean_difference": 0.135, "mean_absolute_difference_as_percent_of_the_mean_size": 6.4, "mean_absolute_difference_in_changes_between_members_as_percent_of_their_mean_size": 4.0}}}, {"quantity": "the shift of the electron barrier at the nearer interface, in eV", "methods_and_checks": ["Plane-wave PAW DFT, with waves that fade out about a cutoff of 510 eV and end at 561, a shifted 2×2×1 k-mesh and 0.2 eV of Gaussian smearing, extrapolated to none. The meta-GGA r²SCAN relaxed all the atoms, and so did the screened hybrid HSE06 for a defect that was put over 3.5 Å into the oxide. The other values, with the meta-GGA LAK's and the GGA PBEsol's, are single points on r²SCAN's structures. Each functional's last run had a search for lower electronic states, and a free spin unless a note says otherwise. A hybrid gives the oxide the widest gap of these, and is the least suited to the metal. Against 10 measured barriers for electrons, in stacks with stoichiometric interfaces, HSE06 was 1.34 eV off on average (42% of their size), mostly too low. That failed our check, as it did no better between like cases than predicting no change. Against 8 measured barriers for electrons, in stacks with oxidised interfaces, HSE06 was 0.80 eV off on average (25% of their size), mostly too low. That failed our check, as it did no better between like cases than predicting no change. A defect's shift of the barrier had the measured sign in 9 of 9 cases in HSE06, as a median over sites, though 7 of those medians were under 0.1 eV. No formation energy or size of a shift was checked. The members also differ in their sites' own bonding. The cell is neutral, so any charge on the defect comes from the electrodes, whose Fermi level sets it. Every value is for this cell's 8.6 × 10¹³ defects per cm², with no correction to a lone defect. Inside the oxide that density favours smaller charges, lowers a positive defect's levels and raises a negative one's. No value has vibrations or temperature."], "members": [{"member": "4.3 Å inside the electrode from interface 1, where N75 had six Ti", "HSE06": 0.03, "LAK": 0.02, "r²SCAN": 0.02, "PBEsol": 0.03}, {"member": "in the electrode's outer plane at interface 1, where N108 had five Ti", "note": "In r²SCAN O167 has left its own site and taken the N's, so the values include that move, and the vacancy is no longer at the place given. In r²SCAN O209 and O167 have moved in a chain, so in effect one O has left its site, 1.8 Å from the electrode's outer plane at interface 1, for a place 3.8 Å away and in the electrode's outer plane at interface 1. So the values are of the defect together with that rearrangement. In r²SCAN the bonding also changed over 5 Å from the defect (Zr133–O161 and O163–Zr170), which is particular to this model, and the bands' shifts include that dipole.", "HSE06": -0.21, "LAK": -0.19, "r²SCAN": -0.19, "PBEsol": -0.18}], "agreement": {"margin": 0.02, "all methods": {"on_each_member's_sign": {"agree": 1, "disagree": 0, "too_close_to_tell": 1}, "on_each_pair's_order": {"agree": 1, "disagree": 0}}, "LAK against HSE06": {"on_each_member's_sign": {"agree": 1, "disagree": 0, "too_close_to_tell": 1}, "on_each_pair's_order": {"agree": 1, "disagree": 0}, "mean_difference": 0.005, "mean_absolute_difference_as_percent_of_the_mean_size": 12.5, "mean_absolute_difference_in_changes_between_members_as_percent_of_their_mean_size": 12.5}, "r²SCAN against HSE06": {"on_each_member's_sign": {"agree": 1, "disagree": 0, "too_close_to_tell": 1}, "on_each_pair's_order": {"agree": 1, "disagree": 0}, "mean_difference": 0.005, "mean_absolute_difference_as_percent_of_the_mean_size": 12.5, "mean_absolute_difference_in_changes_between_members_as_percent_of_their_mean_size": 12.5}, "PBEsol against HSE06": {"on_each_member's_sign": {"agree": 2, "disagree": 0}, "on_each_pair's_order": {"agree": 1, "disagree": 0}, "mean_difference": 0.015, "mean_absolute_difference_as_percent_of_the_mean_size": 12.5, "mean_absolute_difference_in_changes_between_members_as_percent_of_their_mean_size": 12.5}}}]}